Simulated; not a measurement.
{"formula": "YSn2Bi", "space_group": "P4/mmm", "property": "Bader charges", "method": {"name": "r²SCAN+rVV10, with Bader's analysis of the density", "program": "our DFT code", "known_error": "In our tests on over 100 crystals, our DFT code's and VASP's mean charges of an element differed by 0.01 e in the median, and by about 0.3 e at most, in perchlorates, where our DFT code's match a calculation with all the electrons."}, "notes": ["A Bader charge is not an oxidation state: in a salt it's usually smaller, and in an alloy it also counts how the atoms share the space.", "Our own script averages the atoms' charges, and gives any maximum of the density on a bond between two like atoms of a non-metal or metalloid to those atoms.", "Electrons between the atoms, as in an electride, count as an atom's unless the density has a maximum there.", "The values leave out spin–orbit coupling."], "structure": {"cell": {"a": 4.586, "c": 5.147}, "sites": [["Y", "1a", 0, 0, 0], ["Sn", "2e", 0, 0.5, 0.5], ["Bi", "1c", 0.5, 0.5, 0]], "relaxed_in": "r²SCAN+rVV10", "starting_structure": "a calculated one from the Alexandria database"}, "values": {"mean_charges_e": {"Y": 1.6, "Sn": -0.44, "Bi": -0.72}, "mean_basin_volumes_Å3": {"Y": 17.5, "Sn": 29.2, "Bi": 32.4}}, "ground_state": {"method": "r²SCAN+rVV10", "program": "our DFT code", "energy_above_hull_meV_per_atom": 164, "magnetic_order": "none"}, "run_times": {"this_property": ["Our DFT code, r²SCAN+rVV10 single point with Bader charges (4 atoms, 1,936 k-points): 13 s on 4 vCPUs (AMD EPYC)."]}}